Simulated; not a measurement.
{"formula": "K3CaCe2O6", "space_group": "C2/m", "property": "Bader charges", "method": {"name": "r²SCAN+U (U = 1 eV on Ce), with Bader's analysis of the density", "program": "our DFT code", "known_error": "In our tests on over 100 crystals, our DFT code's and VASP's mean charges of an element differed by 0.01 e in the median, and by about 0.3 e at most, in perchlorates, where our DFT code's match a calculation with all the electrons."}, "notes": ["A Bader charge is not an oxidation state: in a salt it's usually smaller, and in an alloy it also counts how the atoms share the space.", "Our own script averages the atoms' charges, and gives any maximum of the density on a bond between two like atoms of a non-metal or metalloid to those atoms.", "Electrons between the atoms, as in an electride, count as an atom's unless the density has a maximum there.", "The remaining notes are on the crystal's structure and ground state.", "r²SCAN+U can choose the wrong magnetic order, or give one to a crystal that really has none."], "caution": "The crystal's structure or ground state is in some doubt; see the notes after the results.", "values": {"mean_charges_e": {"K": 0.81, "Ca": 1.56, "Ce": 2.19, "O": -1.39}, "mean_basin_volumes_Å3": {"K": 19.2, "Ca": 12.3, "Ce": 17.1, "O": 16.6}}, "structure": {"cell": {"a": 6.17, "b": 10.685, "c": 6.518, "beta": 108.35}, "sites": [["K", "2a", 0, 0, 0], ["K", "4g", 0, 0.3381, 0], ["Ca", "2d", 0, 0.5, 0.5], ["Ce", "4h", 0, 0.1669, 0.5], ["O", "4i", 0.2197, 0, 0.6895], ["O", "8j", 0.2352, 0.3281, 0.6902]], "relaxed_in": "r²SCAN+U (U = 1 eV on Ce)", "starting_structure": "a calculated one from the Alexandria database"}, "ground_state": {"method": "r²SCAN+U", "program": "our DFT code", "energy_above_hull_meV_per_atom": 0, "magnetic_order": "ferromagnetic", "kind_of_order_is_decided_in_this_method": false}, "notes_on_the_results": {"notes": ["The remaining notes are on the crystal's structure and ground state.", "The magnetic order is undecided, since the lowest states are too close to rank with confidence.", "The ground state's Fermi level lies about 0.1 eV above a gap of about 2.4 eV, with 1 electron between them for every 12 atoms, and about 0.1 eV below a gap of about 1.0 eV, with 1 hole between them for every 12 atoms.", "The crystal comes out as a metal with its U, which suits insulators: a U favours moments, and an order of charges or orbitals that would open a gap can be missed."]}, "run_times": {"this_property": ["Our DFT code, r²SCAN+U single point with Bader charges (12 atoms, 8×8×8 k-mesh, spin-polarised): 1.9 min on 16 vCPUs (Intel Xeon)."]}}